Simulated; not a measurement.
{"formula": "Mn2FeAs2", "space_group": "Ibam", "property": "band gap", "method": {"name": "HSE06, without phonons or spin–orbit coupling", "program": "dft", "known_error": "In our tests HSE06 closed several narrow gaps, of up to 0.3 eV, and an optical one of 0.75 eV. A zero can also be false where the real crystal has a lower symmetry."}, "notes": ["The run keeps the crystal's symmetry, so it could miss a gap that needs orbitals or charges to order.", "The remaining notes are on the crystal's structure and ground state.", "r²SCAN puts the magnetic metals Cr, Fe and Co too low in energy beside many of their compounds, so one that has been made can seem unstable, most of all where that element is among its competing phases.", "r²SCAN can give a metal moments that are too large, or that the real one lacks, and can choose the wrong order.", "r²SCAN's large moments on Mn made several metals' volumes over 5% too large in our tests."], "caution": "The crystal's structure or ground state is in some doubt; see the notes after the results.", "structure": {"cell": {"a": 6.159, "b": 10.678, "c": 5.192}, "sites": [["Mn", "8j", 0.1732, 0.375, 0], ["Fe", "4a", 0, 0, 0.25], ["As", "8j", 0.2517, 0.1306, 0]], "relaxed_in": "r²SCAN", "starting_structure": "a calculated one from the Alexandria database"}, "values": {"band_gap_eV": 0.0}, "ground_state": {"method": "r²SCAN", "program": "dft", "energy_above_hull_meV_per_atom": 44, "band_gap_eV": 0.0, "magnetic_order": "ferrimagnetic", "kind_of_order_is_decided_in_this_method": false}, "notes_on_the_results": {"notes": ["The valence and conduction bands overlap, by at least 0.60 eV.", "It isn't counted as a half-metal in HSE06: the minority spin has a gap of 0.14 eV, but the Fermi level lies at or beyond its lower edge.", "The remaining notes are on the crystal's structure and ground state.", "The magnetic order is undecided, since the lowest states are too close to rank with confidence."]}, "run_times": {"this_property": ["HSE06 single point with band energies (10 atoms, 135 k-points, bands at 15 k-points, spin-polarised): 56 s on 16 vCPUs (AMD EPYC).", "HSE06 single point (10 atoms, 135 k-points, spin-polarised): 66 s on 16 vCPUs (Intel Xeon).", "Together these used 33 vCPU-minutes."]}}